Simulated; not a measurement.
{"formula": "BaAg2HfS4", "space_group": "I222", "property": "orbital make-up of the electronic states", "method": {"name": "r²SCAN+rVV10, with Löwdin's projections of the states", "program": "our DFT code", "known_error": "In our tests on 61 crystals, our DFT code and VASP agreed within 0.05 eV on a centre and 1 point on a share nine times in ten, but another choice of orbitals often changes a share by 10 to 60% of itself, and typically moves a centre by 0.1 eV, or by 0.3 for an early metal's d and 0.7 for a metal's p."}, "notes": ["Our DFT code projects the states on free atoms' orbitals, made orthogonal by Löwdin's method, and our own script averages over energy, so counts and shares are approximate.", "A shell's centre is the mean energy of the middle 80% of its filled states, over all its element's atoms, and its marks are the means around their 10% and 90% points. Its count includes its share of the bonds, so a formally empty shell has one too.", "Energies are from the valence-band top, and states are counted down to −12 eV, or −17 for Ba 5p, Hf 5d and S 3p. A shell may have gaps between its marks, so its centre is a mean and needn't be a level. Weight in a distant band can pull a mark far out, and the centre too.", "The shares of the highest filled and the lowest empty state are means over any states that are degenerate with them. Those within 0.3 eV can differ, since a flatter band nearby can outweigh that state.", "The rest of the states lies in shells that aren't named, such as most elements' outer s, or in no orbital, as between the atoms. At the lowest empty state it is so large that the named shells are a poor description. Most metals' empty p shells aren't projected on, so their neighbours' counts and shares take in part of that weight.", "The empty d shell of Ba is projected on for the shares, and not for the counts.", "The d shell of Ba is wide enough to take in part of the neighbours' states, so its weight in the filled states can be too high.", "These states are calculated without spin–orbit coupling, which would split Ba 5p and Hf 5d.", "The remaining notes are on the crystal's structure and ground state.", "r²SCAN+rVV10 puts Cu's and Ag's filled d levels too high, so such a compound's gap is typically 0.6 to 1.1 eV too narrow, and can close."], "values": {"filled_shells": {"Ag 4d": {"electrons_per_atom": 9.8, "centre_eV": -4.41, "lower_mark_eV": -5.5, "upper_mark_eV": -2.7}, "Ba 5p": {"electrons_per_atom": 6.0, "centre_eV": -13.56, "lower_mark_eV": -14.2, "upper_mark_eV": -12.7}, "Hf 5d": {"electrons_per_atom": 2.7, "centre_eV": null, "lower_mark_eV": null, "upper_mark_eV": -2.3}, "S 3p": {"electrons_per_atom": 4.9, "centre_eV": -3.54, "lower_mark_eV": -5.6, "upper_mark_eV": -1.9}}, "shares_within_0.3_eV_of_the_valence_band_top_percent": {"S 3p": 63, "Ag 4d": 27, "Hf 5d": 2, "the rest": 7}, "shares_within_0.3_eV_of_the_conduction_band_bottom_percent": {"Hf 5d": 34, "Ba 5d": 15, "S 3p": 13, "Ag 4d": 3, "the rest": 35}, "shares_of_the_highest_filled_state_percent": {"S 3p": 66, "Ag 4d": 28, "Hf 5d": 1, "the rest": 6}, "shares_of_the_lowest_empty_state_percent": {"Hf 5d": 12, "S 3p": 12, "Ag 4d": 5, "Ba 5d": 2, "the rest": 69}}, "structure": {"cell": {"a": 6.613, "b": 7.233, "c": 8.242}, "sites": [["Ag", "4i", 0, 0, 0.3249], ["Ba", "2b", 0.5, 0, 0], ["Hf", "2d", 0, 0.5, 0], ["S", "8k", 0.1981, 0.3025, 0.8292]], "relaxed_in": "r²SCAN+rVV10", "starting_structure": "a calculated one from the Alexandria database"}, "ground_state": {"method": "r²SCAN+rVV10", "program": "our DFT code", "energy_above_hull_meV_per_atom": 72, "magnetic_order": "none"}, "notes_on_the_results": {"notes": ["Part of Hf 5d lies far down, among the s bands, which pull its lower mark down to −11.5 eV, and can pull its centre too, which comes out at −4.31 eV, so neither is given as a value.", "The highest energy at which Ba 5p holds most of the states is −13.63 eV, with no empty range between that and the next filled states."]}, "run_times": {"this_property": ["Our DFT code, r²SCAN+rVV10 single point with density of states, 2 runs (8 atoms, 5×5×5 k-mesh, 12×12×12 k-mesh for the density of states): 36 to 44 s each on 16 vCPUs (AMD EPYC).", "Of these, the runs added for the analysis of the shells (methods run: r²SCAN+rVV10) used 12 vCPU-minutes.", "Of these, the runs added for the analysis of the band edges (methods run: r²SCAN+rVV10) used 9.6 vCPU-minutes.", "A calculation may also rest on runs that weren't added for it."]}}